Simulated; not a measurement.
{"formula": "HfNi2Ir", "space_group": "P4/mmm", "property": "magnetic moments under pressure", "method": {"name": "r²SCAN, from cells of slightly less and more volume with the shape and atoms relaxed, at 0 K", "program": "dft", "known_error": "In our tests of r²SCAN on three strongly magnetic metals, the net moment's fall with pressure was within 12% of the measured one in two of them, but three times too small in YFe₂, and in 29 crystals whose d ln m/d ln V was 1 or more, another meta-GGA found no magnetic order in half, and typically differed by a factor of two in the rest."}, "notes": ["The values leave out spin–orbit coupling."], "caution": "The crystal's structure or ground state is in some doubt; see the notes after the results.", "structure": {"cell": {"a": 3.786, "c": 3.805}, "sites": [["Hf", "1a", 0, 0, 0], ["Ni", "2e", 0, 0.5, 0.5], ["Ir", "1c", 0.5, 0.5, 0]], "relaxed_in": "r²SCAN", "starting_structure": "a calculated one from the Alexandria database"}, "values": {"log_moment_slope_with_log_volume": 5.79, "hydrostatic_bulk_modulus_GPa": 220}, "ground_state": {"method": "r²SCAN", "program": "dft", "energy_above_hull_meV_per_atom": 0, "magnetic_order": "ferromagnetic"}, "notes_on_the_results": {"notes": ["With 2% less and more volume (steps of 0.02 in ln V), and the shape and atoms relaxed, in the same magnetic order, the pressure changes by +4.61 and −4.20 GPa, which is a bulk modulus of 220 GPa. Each 1% of volume changes a by 0.27% and c by 0.46%.", "The integral of the spin density's size, which is 0.22 μB per atom, changes by −11.36% when squeezed and by +11.79% when stretched, so d ln m/d ln V is 5.79. The net moment changes by −0.048 and +0.048 μB per formula unit.", "The remaining notes are on the crystal's structure and ground state.", "DFT often gives a metal weak moments that the real one lacks, so this one's may not be real."]}, "run_times": {"this_property": ["r²SCAN relaxation in a fixed cell, 5 runs (4 atoms, 3,920 k-points, spin-polarised, 1 step): 11 to 16 s each on 16 vCPUs (AMD EPYC), summing to 67 s."]}}